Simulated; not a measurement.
{"formula": "La2Zn17", "space_group": "R-3m", "property": "Seebeck coefficient against doping and temperature", "of": {"carriers": "electrons"}, "method": {"name": "Boltzmann equation at a constant relaxation time, on HSE06's bands with spin–orbit coupling, as our own script fitted them to its levels and r²SCAN's", "program": "The DFT code and BoltzTraP2 26.3.1", "known_error": "In our tests on five undoped semimetals at 300 K, it had the wrong sign in two, and missed the measured coefficients by 8 to 79 μV/K, while it gave another, Fe₂VAl, a false gap of about 1 eV. In later tests with the DFT code on ScAs and WSi₂, whose bands overlap by over 1 eV, it had the right signs, and missed their small coefficients by up to 7 μV/K. Our only test on a doped crystal whose bands overlap by over 0.1 eV in r²SCAN was Cu₃SbSe₄, which is really a semiconductor, and there it missed measured coefficients by up to 370 μV/K."}, "notes": ["Each mass is that of one parabolic band with as many electrons and the same conductivity or Seebeck coefficient. Those are of the electrons alone, and count the undoped crystal's own among them.", "The values without an axis are for grains of all orientations side by side.", "While one sign of carrier conducts, the coefficient depends on how the relaxation time changes with energy, and not on its length. The second set of values has scattering in proportion to the density of states, which in doped crystals missed measurements by more, nearly always falling short, and sometimes had the wrong sign. Among undoped semimetals it had the measured sign in CoSi, NbP, NbAs, TaAs and ScAs, but on r²SCAN's bands not in Fe₂VAl.", "Doping only moves the Fermi level in the static crystal's bands, which is crude at 10²¹ per cm³. Phonon drag and polarons are left out, and whether the crystal can be so doped or so heated isn't calculated."], "caution": "Some of these results are doubtful; see the notes after them.", "structure": {"cell": {"a": 9.018, "c": 13.173}, "sites": [["La", "6c", 0, 0, 0.3369], ["Zn", "6c", 0, 0, 0.0978], ["Zn", "9d", 0.5, 0, 0.5], ["Zn", "18f", 0.2886, 0, 0], ["Zn", "18h", 0.1642, 0.8358, 0.4886]], "relaxed_in": "r²SCAN", "starting_structure": "a measured one from the Crystallography Open Database"}, "values": {"seebeck_coefficient_microvolt_per_K": null}, "ground_state": {"method": "r²SCAN", "program": "dft", "energy_above_hull_meV_per_atom": 0, "magnetic_order": "none"}, "notes_on_the_results": {"notes": ["The interpolation misses further points by about 24 meV, which is more than our check allows. So the figures are only a guide, and aren't counted as this crystal's values.", "The bands are r²SCAN's, corrected by a fit to HSE06's own levels at 48 k-points. Near the edges the fit misses a point that is left out of it by about 9 meV, on average.", "The bands have an overlap of 1.07 eV, against an overlap of 0.95 eV in r²SCAN with spin–orbit coupling. A narrow gap or an overlap can change much with the method, and these results with it. HSE06 places f bands only roughly, so these results would be unreliable if the narrow f bands of La lay near a band edge, which this calculation doesn't tell.", "Within 0.3 eV of their bottom, the conduction bands have minima at a point near k = (0, 0.78, 0.42) (6 valleys), at the zone-boundary point k = (0, 0, 1.5) (one valley, 0.10 eV higher), at a point near k = (0.5, 0, 0.1) (6 valleys, 0.16 eV higher), at a point near k = (0.43, 0, 0.63) (6 valleys, 0.17 eV higher) and further off at other points. Here k is in the reciprocal axes of the conventional cell. Valleys with a barrier of under 15 meV between them count as one.", "BoltzTraP2 interpolated the bands from 647 k-points that symmetry leaves distinct, and misses further points in and around the overlap by about 24 meV.", "If the real crystal has a gap, even HSE06 may leave it too narrow or closed, since the structure was relaxed without one, which can move the bonds that set it.", "The undoped crystal's own electrons and holes change the coefficient by 10 μV/K or more up to 10²¹ per cm³ at 300 K, up to 10²¹ at 600 K and up to 10²¹ at 900 K, and the second set's often at heavier doping and lower temperature too. Those values, of which some even have their sign reversed, hang on the overlap, and on giving electrons and holes the same relaxation time.", "The undoped values hang on the overlap, and the coefficient above all on the assumption that electrons and holes have the same relaxation time.", "The highest power factor is sought among the dopings of 10¹⁷ to 10²¹ per cm³ that give the coefficient the carriers' own sign, and leave the Fermi level within 0.5 eV of the overlap. At 300, 600 and 900 K it is still rising at one of those limits. At 300, 600 and 900 K its coefficient is under 100 μV/K in size, so the carriers' own conduction of heat would leave a poor thermoelectric."]}, "run_times": {"this_property": ["r²SCAN+SOC single point with band energies, 15 runs (19 atoms, 175 k-points): from 23 s (bands at 4 k-points) to 77 s (bands at 67 k-points) on 16 vCPUs (AMD EPYC), summing to 11 min.", "Gaussian-process model of a hybrid's correction to the bands, 4 runs: 2 s each on 4 vCPUs (AMD EPYC), summing to 8 s.", "HSE06+SOC single point with band energies, 7 runs (19 atoms, 3×3×3 k-mesh, bands at 6 k-points, light settings): 1.9 to 2.5 min each on 32 vCPUs (AMD EPYC), summing to 15 min.", "BoltzTraP2, band interpolation and Boltzmann transport (19 atoms, 18 bands, 647 irreducible k-points): 14 s on 4 vCPUs (AMD EPYC).", "BoltzTraP2, band interpolation and search for valleys (19 atoms, 18 bands, 647 irreducible k-points): 10 s on 4 vCPUs (AMD EPYC).", "Together these used 11 vCPU-hours."]}}